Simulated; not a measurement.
{"formula": "SrP15", "space_group": "P-1", "property": "surface energy and work function", "of": {"face": "(0 0 1)", "termination": "P, with 2 P at 0.28 Å beneath it as cut"}, "method": {"name": "r²SCAN+rVV10 on a slab", "program": "dft", "known_error": "In our r²SCAN tests, work functions were 0.2 eV too low on average and up to 0.7 (37 faces of 16 crystals), and five elements' mean surface energies within 21% of measurement; compounds' are untested."}, "notes": ["The surface stress is rough: in our test on one face of a metal, it went from 0.8 to 1.9 N/m with the mesh and the thickness.", "Layers, chains or molecules can stay where the learned potential left them, with forces under the limit, so the outer atoms' moves are unsure.", "The cut breaks no bond between nearest neighbours.", "The slab is bare and stoichiometric. A learned potential (PET-OMat) chose its cut and starting positions, from which r²SCAN+rVV10 relaxed it. A reconstruction may have been missed, and no other thickness was tried."], "values": {"surface_energy_J_per_m2": 0.21, "cleavage_energy_meV_per_A2": 26.2, "work_function_eV": 4.14, "tensile_surface_stress_averaged_over_directions_N_per_m": 0.4, "outer_atoms_move_out_from_slab_middle_A": {"P": 0.03}}, "structure": {"cell": {"a": 6.963, "b": 9.102, "c": 11.438, "alpha": 91.38, "beta": 101.1, "gamma": 106.98}, "sites": [["Sr", "2i", 0.2076, 0.2133, 0.4961], ["P", "2i", 0.0044, 0.3485, 0.9123], ["P", "2i", 0.0325, 0.8923, 0.1502], ["P", "2i", 0.0416, 0.4381, 0.3343], ["P", "2i", 0.0869, 0.7656, 0.7945], ["P", "2i", 0.1257, 0.9017, 0.3437], ["P", "2i", 0.2319, 0.5812, 0.2228], ["P", "2i", 0.2555, 0.4922, 0.6722], ["P", "2i", 0.2696, 0.8766, 0.667], ["P", "2i", 0.3216, 0.983, 0.086], ["P", "2i", 0.3039, 0.4584, 0.87], ["P", "2i", 0.3333, 0.6927, 0.9383], ["P", "2i", 0.366, 0.7934, 0.3471], ["P", "2i", 0.384, 0.23, 0.1303], ["P", "2i", 0.4458, 0.0907, 0.7794], ["P", "2i", 0.4787, 0.7163, 0.6717]], "relaxed_in": "r²SCAN+rVV10", "starting_structure": "a guess, made by putting other elements into another crystal's structure, and relaxing or resizing it with learned potentials", "slab": {"atoms": 32, "thickness_A": 11.2, "surface_cell": {"a": 6.96, "b": 9.1, "gamma": 107.0}}}, "ground_state": {"method": "r²SCAN+rVV10", "program": "dft", "energy_above_hull_meV_per_atom": 38, "magnetic_order": "none"}, "notes_on_the_results": {"notes": ["The remaining notes are on the crystal's structure and ground state.", "The ground state's Fermi level lies about 0.7 eV above a gap of about 0.8 eV, with 2 electrons between them for every 32 atoms."]}, "run_times": {"this_property": ["The learned potential PET-OMat, first guess at the structure, which DFT may not use (32 atoms): 14 s on 4 vCPUs (AMD EPYC).", "The learned potential PET-OMat, screening and relaxations of candidate slabs, 5 runs: from 9 s (at most 112 atoms) to 7.1 min (at most 112 atoms, 12 faces) on 16 vCPUs (AMD EPYC), summing to 20 min.", "r²SCAN+rVV10 relaxation in a fixed cell, 4 runs (cell with vacuum): from 37 s (32 atoms, 24 k-points, 6 steps) to 6.4 min (128 atoms, 8 k-points, 12 steps) on 16 vCPUs (AMD EPYC), summing to 12 min.", "r²SCAN+rVV10 single point, 7 runs: from 35 s (32 atoms, 48 k-points, cell with vacuum) to 3.3 min (128 atoms, 18 k-points, cell with vacuum) on 16 vCPUs (AMD EPYC), summing to 10 min.", "Together these used 11 vCPU-hours.", "These runs were for 4 cuts of its faces together."]}}